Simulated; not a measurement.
{"series": "Capture at the levels of Al_Si–Mg_Si in β-Si₃N₄", "what_changes": "the charge", "about": "These values are gathered from the members' own records, and the series may have further members that aren't given here. A pair of members is compared in the methods that have both. The methods disagree on it if two put it in opposite orders, each by more than any stated margin, and it's otherwise too close to tell if one is within that margin. Signs are counted likewise. A percentage is null where the mean size is within the margin. Agreement between methods doesn't show that they're right.", "quantities": [{"quantity": "the level above the valence band, in eV", "methods_and_checks": ["DFT, in supercells of 120 to 224 sites, with the screened hybrid HSE06, r²SCAN with 1/ε∞ of exact exchange (DD-r²SCAN), the middle-range hybrid HISS and plain r²SCAN. Each has its own band edges and its own curves, along the line between the two charges' minima. A small v is a vacancy. HSE06's levels passed their lab check, missing 55 measured ones, mostly in Si, Ge and GaN, by 0.13 eV on average (10% of the gap), while HISS's and r²SCAN's failed it. HSE06's differences within a host missed by 0.14 eV, nearly their own mean size, its only three in oxides were about 0.4 eV too shallow, and no gate oxide or silicon nitride was checked."], "members": [{"member": "(0/-1)", "HSE06": 0.53, "DD-r²SCAN": 1.09, "HISS": 0.97, "r²SCAN": 0.25}, {"member": "(-1/-2)", "note": "Its own record has further notes.", "HSE06": 1.37, "DD-r²SCAN": 1.56, "HISS": 1.64, "r²SCAN": 0.53}, {"member": "(-2/-3)", "note": "Its own record has further notes.", "HSE06": 2.58, "DD-r²SCAN": 3.22, "HISS": 3.15, "r²SCAN": 2.02}], "agreement": {"margin": 0.03, "all methods": {"on_each_member's_sign": {"disagree": 0}, "on_each_pair's_order": {"disagree": 0}}, "DD-r²SCAN against HSE06": {"on_each_member's_sign": {"disagree": 0}, "on_each_pair's_order": {"disagree": 0}, "mean_difference": 0.463, "mean_absolute_difference_as_percent_of_the_mean_size": 31.0, "mean_absolute_difference_in_changes_between_members_as_percent_of_their_mean_size": 22.0}, "HISS against HSE06": {"on_each_member's_sign": {"disagree": 0}, "on_each_pair's_order": {"disagree": 0}, "mean_difference": 0.427, "mean_absolute_difference_as_percent_of_the_mean_size": 28.6, "mean_absolute_difference_in_changes_between_members_as_percent_of_their_mean_size": 14.6}, "r²SCAN against HSE06": {"on_each_member's_sign": {"disagree": 0}, "on_each_pair's_order": {"disagree": 0}, "mean_difference": -0.56, "mean_absolute_difference_as_percent_of_the_mean_size": 37.5, "mean_absolute_difference_in_changes_between_members_as_percent_of_their_mean_size": 27.3}}}, {"quantity": "the mean of the two charges' relaxation energies, in eV", "methods_and_checks": ["DFT, in supercells of 120 to 224 sites, with the screened hybrid HSE06, r²SCAN with 1/ε∞ of exact exchange (DD-r²SCAN), the middle-range hybrid HISS and plain r²SCAN. Each has its own band edges and its own curves, along the line between the two charges' minima. A small v is a vacancy. These missed their lab check: 20 in HSE06, mostly in GaN, were too large by 0.17 eV on average (53% of their mean), as an offset and not a factor, though changes within a host were good to 28%."], "members": [{"member": "(0/-1)", "note": "HSE06's, DD-r²SCAN's and HISS's rest on an extended curve.", "HSE06": 0.7, "DD-r²SCAN": 0.86, "HISS": 0.96, "r²SCAN": 0.26}, {"member": "(-1/-2)", "note": "Its own record has further notes. In r²SCAN the relaxation energy of Al_Si–Mg_Si(-1) is from a calculated point that the curves leave out, where the carrier has partly spread.", "HSE06": 2.69, "DD-r²SCAN": 2.9, "HISS": 3.21}, {"member": "(-2/-3)", "note": "Its own record has further notes.", "HSE06": 0.88, "DD-r²SCAN": 0.95, "HISS": 0.98, "r²SCAN": 0.79}]}, {"quantity": "the classical barrier to capturing an electron, in eV, where the level is in the gap and the curves give one under 2.5", "methods_and_checks": ["DFT, in supercells of 120 to 224 sites, with the screened hybrid HSE06, r²SCAN with 1/ε∞ of exact exchange (DD-r²SCAN), the middle-range hybrid HISS and plain r²SCAN. Each has its own band edges and its own curves, along the line between the two charges' minima. A small v is a vacancy. These missed their lab check: half of 16 in HSE06 were 0.12 to 2.3 eV where the measured activation energy is under 0.09, so a high one doesn't show that the real capture is slow."], "members": [{"member": "(0/-1)", "note": "HSE06's is over 2.5."}, {"member": "(-1/-2)", "note": "Its own record has further notes.", "HSE06": 0.07, "HISS": 0.08, "r²SCAN": 0.09}, {"member": "(-2/-3)", "note": "Its own record has further notes."}]}, {"quantity": "the classical barrier to capturing a hole, in eV, where the level is in the gap and the curves give one under 2.5", "methods_and_checks": ["DFT, in supercells of 120 to 224 sites, with the screened hybrid HSE06, r²SCAN with 1/ε∞ of exact exchange (DD-r²SCAN), the middle-range hybrid HISS and plain r²SCAN. Each has its own band edges and its own curves, along the line between the two charges' minima. A small v is a vacancy. These missed their lab check: half of 16 in HSE06 were 0.12 to 2.3 eV where the measured activation energy is under 0.09, so a high one doesn't show that the real capture is slow."], "members": [{"member": "(0/-1)", "note": "HSE06's, DD-r²SCAN's and HISS's rest on an extended curve.", "HSE06": 0.0, "DD-r²SCAN": 0.05, "HISS": 0.0, "r²SCAN": 0.0}, {"member": "(-1/-2)", "note": "Its own record has further notes.", "HSE06": 0.02, "DD-r²SCAN": 0.0}, {"member": "(-2/-3)", "note": "Its own record has further notes. HSE06's, DD-r²SCAN's, HISS's and r²SCAN's rest on an extended curve."}]}]}